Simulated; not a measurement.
{"formula": "YRu2Al2B", "space_group": "P4/mmm", "property": "electric field gradients and quadrupole couplings", "method": {"name": "r²SCAN", "program": "dft", "known_error": "In our tests on 74 crystals, 83 quadrupole couplings of various elements lay typically 10% from the measured ones, and within 25% four times in five, though small ones can be far off."}, "notes": ["The gradients are for atoms at rest. Vzz is the tensor's principal value of largest size. A coupling is the size of eQVzz/h, for the isotope's tabulated quadrupole moment Q (Stone, IAEA, INDC(NDS)-0833, 2021)."], "caution": "Some of these results are doubtful; see the notes after them.", "values": {"sites": {"Y": {"Vzz_1e21_V_per_m2": -5.97, "asymmetry": 0.0}, "Ru": {"Vzz_1e21_V_per_m2": 5.63, "asymmetry": 0.97, "isotope": "101Ru", "quadrupole_coupling_size_MHz": 62.7, "highest_NQR_line_MHz": 16.7}, "Al": {"Vzz_1e21_V_per_m2": -1.03, "asymmetry": 0.0, "Vzz_axis": "along c (towards a neighbouring Al)", "isotope": "27Al", "quadrupole_coupling_size_MHz": 3.66, "highest_NQR_line_MHz": 1.1}, "B": {"Vzz_1e21_V_per_m2": 1.56, "asymmetry": 0.0, "isotope": "11B", "quadrupole_coupling_size_MHz": 1.53, "highest_NQR_line_MHz": 0.765}}}, "structure": {"cell": {"a": 4.175, "c": 5.44}, "sites": [["Y", "1a", 0, 0, 0], ["Ru", "2e", 0, 0.5, 0.5], ["Al", "2h", 0.5, 0.5, 0.2403], ["B", "1b", 0, 0, 0.5]], "relaxed_in": "r²SCAN", "starting_structure": "a calculated one, made by putting other elements into a structure from the Materials Project or the Crystallography Open Database and relaxing it with the learned potential PET-OMat"}, "ground_state": {"method": "r²SCAN", "program": "dft", "energy_above_hull_meV_per_atom": 3, "magnetic_order": "none"}, "notes_on_the_results": {"notes": ["By Löwdin's projections, Al's p orbital along the axis of Vzz holds 0.77 electrons, and the two across it 0.73 each on average. These counts move charge from anions to cations, so they compare only between sites with like neighbours, and to about 0.03 electron. In our tests an imbalance of under 0.2 electron followed the gradient poorly.", "At Y, Ru and B, a coarser mesh of k-points may change the gradient by up to a quarter, or by 0.04 × 10²¹ V/m² where it is small.", "Where the asymmetry is near 1, Vzz's sign and axis say little."]}, "run_times": {"this_property": ["r²SCAN single point with electric field gradients (6 atoms, 4,000 k-points): 7 s on 16 vCPUs (AMD EPYC).", "r²SCAN single point with electric field gradients (6 atoms, 1,936 k-points): 13 s on 4 vCPUs (AMD EPYC).", "r²SCAN single point (6 atoms, 864 k-points): 11 s on 4 vCPUs (AMD EPYC).", "Together these used 3.5 vCPU-minutes."]}}